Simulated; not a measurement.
{"series": "A radical breaks one of a surface atom's bonds (the surface: Ge(100)-(2×1), with one I on each dimer atom; the site: 1; the bond: to *GeI (a dimer bond); the atom's end groups: I; the atom's bonds to the solid: 3; the atom that the radical attacks: the reacting one)", "what_changes": "the etchant", "about": "These values are gathered from the members' own records, and the series may have further members that aren't given here. A pair of members is compared in the methods that have both. The methods disagree on it if two put it in opposite orders, each by more than any stated margin, and it's otherwise too close to tell if one is within that margin. Signs are counted likewise. A percentage is null where the mean size is within the margin. Agreement between methods doesn't show that they're right.", "quantities": [{"quantity": "the adsorption energy, in eV", "methods_and_checks": [{"for": ["Br", "Cl"], "about": "Plane-wave PAW DFT on slabs in the DFT code, with no zero-point terms. A learned potential proposed the structures, r²SCAN+rVV10 converged them, and any other method is a single point on those. For five abstractions of H from silanes and germane by H or Br atoms in the gas, whose measured activation energies are 0.03 to 0.22 eV, r²SCAN+rVV10 and HSE06-D3(BJ) gave no barrier, and CCSD(T) on r²SCAN+rVV10's paths was 67% too low, so all missed our mark. The highest step of one atom's removal didn't predict the measured activation energies of eight whole etches of Si and SiO₂, and missed our mark. Three of those, all by halogens or their atoms, had a stage for which no path to a stable product was found, and the other five were off by 0.8 eV on average (about 80%). RPBE has no dispersion term, so can put a state that dispersion binds, as it does a large adsorbed molecule, far too high. The methods' agreement is therefore also counted without it."}, {"for": ["I"], "about": "Plane-wave PAW DFT on slabs in the DFT code, with no zero-point terms. A learned potential proposed the structures, r²SCAN+rVV10 converged them, and any other method is a single point on those. For five abstractions of H from silanes and germane by H or Br atoms in the gas, whose measured activation energies are 0.03 to 0.22 eV, r²SCAN+rVV10 and HSE06-D3(BJ) gave no barrier, and CCSD(T) on r²SCAN+rVV10's paths was 67% too low, so all missed our mark. The highest step of one atom's removal didn't predict the measured activation energies of eight whole etches of Si and SiO₂, and missed our mark. Three of those, all by halogens or their atoms, had a stage for which no path to a stable product was found, and the other five were off by 0.8 eV on average (about 80%). RPBE has no dispersion term, so can put a state that dispersion binds, as it does a large adsorbed molecule, far too high. The methods' agreement is therefore also counted without it. A value “on a cluster” is a hybrid's on the slab, corrected to the named method on a cluster that is cut from it, and so isn't independent of that hybrid's."}], "members": [{"member": "Br", "note": "Its own record lists a doubt. One of its states has partly filled levels, and so no true spin state. In its product one of the surface's halogens bridges two atoms. Here the adsorbed radical has already lost most of its spin, and so is chemically bound.", "r²SCAN+rVV10": -0.65, "HSE06-D3(BJ)": -0.56, "rev-vdW-DF2": -0.92, "RPBE": -0.1}, {"member": "Cl", "note": "Its own record lists a doubt. One of its states has partly filled levels, and so no true spin state. Here the adsorbed radical has already lost most of its spin, and so is chemically bound.", "r²SCAN+rVV10": -1.29, "HSE06-D3(BJ)": -1.11, "rev-vdW-DF2": -1.61, "RPBE": -0.88}, {"member": "I", "note": "Its own record lists a doubt. In its product one of the surface's halogens bridges two atoms.", "r²SCAN+rVV10": -0.58, "HSE06-D3(BJ)": -0.58, "rev-vdW-DF2": -0.68, "RPBE": -0.31, "ωB97M-V on a cluster": -0.33}], "agreement": {"margin": 0.03, "all methods but RPBE and ωB97M-V on a cluster": {"on_each_member's_sign": {"agree": 3, "disagree": 0}, "on_each_pair's_order": {"agree": 2, "disagree": 0, "too_close_to_tell": 1}}, "all methods": {"on_each_member's_sign": {"agree": 3, "disagree": 0}, "on_each_pair's_order": {"agree": 2, "disagree": 1}}, "HSE06-D3(BJ) against r²SCAN+rVV10": {"on_each_member's_sign": {"agree": 3, "disagree": 0}, "on_each_pair's_order": {"agree": 2, "disagree": 0, "too_close_to_tell": 1}, "mean_difference": 0.09, "mean_absolute_difference_as_percent_of_the_mean_size": 10.7, "mean_absolute_difference_in_changes_between_members_as_percent_of_their_mean_size": 25.4}, "rev-vdW-DF2 against r²SCAN+rVV10": {"on_each_member's_sign": {"agree": 3, "disagree": 0}, "on_each_pair's_order": {"agree": 3, "disagree": 0}, "mean_difference": -0.23, "mean_absolute_difference_as_percent_of_the_mean_size": 27.4, "mean_absolute_difference_in_changes_between_members_as_percent_of_their_mean_size": 31.0}, "RPBE against r²SCAN+rVV10": {"on_each_member's_sign": {"agree": 3, "disagree": 0}, "on_each_pair's_order": {"agree": 2, "disagree": 1}, "mean_difference": 0.41, "mean_absolute_difference_as_percent_of_the_mean_size": 48.8, "mean_absolute_difference_in_changes_between_members_as_percent_of_their_mean_size": 39.4}}}, {"quantity": "the reaction energy, in eV", "methods_and_checks": [{"for": ["Br", "Cl", "F", "H"], "about": "Plane-wave PAW DFT on slabs in the DFT code, with no zero-point terms. A learned potential proposed the structures, r²SCAN+rVV10 converged them, and any other method is a single point on those. For five abstractions of H from silanes and germane by H or Br atoms in the gas, whose measured activation energies are 0.03 to 0.22 eV, r²SCAN+rVV10 and HSE06-D3(BJ) gave no barrier, and CCSD(T) on r²SCAN+rVV10's paths was 67% too low, so all missed our mark. The highest step of one atom's removal didn't predict the measured activation energies of eight whole etches of Si and SiO₂, and missed our mark. Three of those, all by halogens or their atoms, had a stage for which no path to a stable product was found, and the other five were off by 0.8 eV on average (about 80%). RPBE has no dispersion term, so can put a state that dispersion binds, as it does a large adsorbed molecule, far too high. The methods' agreement is therefore also counted without it."}, {"for": ["I"], "about": "Plane-wave PAW DFT on slabs in the DFT code, with no zero-point terms. A learned potential proposed the structures, r²SCAN+rVV10 converged them, and any other method is a single point on those. For five abstractions of H from silanes and germane by H or Br atoms in the gas, whose measured activation energies are 0.03 to 0.22 eV, r²SCAN+rVV10 and HSE06-D3(BJ) gave no barrier, and CCSD(T) on r²SCAN+rVV10's paths was 67% too low, so all missed our mark. The highest step of one atom's removal didn't predict the measured activation energies of eight whole etches of Si and SiO₂, and missed our mark. Three of those, all by halogens or their atoms, had a stage for which no path to a stable product was found, and the other five were off by 0.8 eV on average (about 80%). RPBE has no dispersion term, so can put a state that dispersion binds, as it does a large adsorbed molecule, far too high. The methods' agreement is therefore also counted without it. A value “on a cluster” is a hybrid's on the slab, corrected to the named method on a cluster that is cut from it, and so isn't independent of that hybrid's."}], "members": [{"member": "Br", "note": "Its own record lists a doubt. One of its states has partly filled levels, and so no true spin state. It's to the lowest product found. The path's own is -0.52 eV in r²SCAN+rVV10. The lowest product also has Ge52–I73, Ge52–I79 and I73–I76 formed, which its energy includes. In the lowest product I73 bridges Ge49 and Ge52, which the equation doesn't show.", "r²SCAN+rVV10": -0.89, "HSE06-D3(BJ)": -0.85, "rev-vdW-DF2": -1.17, "RPBE": -0.44}, {"member": "Cl", "note": "Its own record lists a doubt. One of its states has partly filled levels, and so no true spin state. It's to the lowest product found. The path's own is -1.30 eV in r²SCAN+rVV10. The lowest product also has Ge52–I73 formed, which its energy includes. In the lowest product I73 bridges Ge49 and Ge52, which the equation doesn't show.", "r²SCAN+rVV10": -1.38, "HSE06-D3(BJ)": -1.29, "rev-vdW-DF2": -1.69, "RPBE": -1.05}, {"member": "F", "note": "Its own record lists a doubt. One of its states has partly filled levels, and so no true spin state. It's to the lowest product found. The path's own is -2.48 eV in r²SCAN+rVV10.", "r²SCAN+rVV10": -3.26, "HSE06-D3(BJ)": -2.97, "rev-vdW-DF2": -3.55, "RPBE": -2.84}, {"member": "H", "note": "Its own record lists a doubt. One of its states has partly filled levels, and so no true spin state. It's to the lowest product found. The first search's product gives -1.09 eV in r²SCAN+rVV10. The lowest product also has Ge52–I73 formed, which its energy includes. In the lowest product I73 bridges Ge49 and Ge52, which the equation doesn't show.", "r²SCAN+rVV10": -1.28, "HSE06-D3(BJ)": -1.08, "rev-vdW-DF2": -1.67, "RPBE": -1.21}, {"member": "I", "note": "Other bonds changed too, so its value isn't this step's. In its product one of the surface's halogens bridges two atoms."}], "agreement": {"margin": 0.03, "all methods but RPBE": {"on_each_member's_sign": {"agree": 4, "disagree": 0}, "on_each_pair's_order": {"agree": 5, "disagree": 0, "too_close_to_tell": 1}}, "all methods": {"on_each_member's_sign": {"agree": 4, "disagree": 0}, "on_each_pair's_order": {"agree": 5, "disagree": 1}}, "HSE06-D3(BJ) against r²SCAN+rVV10": {"on_each_member's_sign": {"agree": 4, "disagree": 0}, "on_each_pair's_order": {"agree": 6, "disagree": 0}, "mean_difference": 0.155, "mean_absolute_difference_as_percent_of_the_mean_size": 9.1, "mean_absolute_difference_in_changes_between_members_as_percent_of_their_mean_size": 11.9}, "rev-vdW-DF2 against r²SCAN+rVV10": {"on_each_member's_sign": {"agree": 4, "disagree": 0}, "on_each_pair's_order": {"agree": 5, "disagree": 0, "too_close_to_tell": 1}, "mean_difference": -0.318, "mean_absolute_difference_as_percent_of_the_mean_size": 18.6, "mean_absolute_difference_in_changes_between_members_as_percent_of_their_mean_size": 4.9}, "RPBE against r²SCAN+rVV10": {"on_each_member's_sign": {"agree": 4, "disagree": 0}, "on_each_pair's_order": {"agree": 5, "disagree": 1}, "mean_difference": 0.317, "mean_absolute_difference_as_percent_of_the_mean_size": 18.6, "mean_absolute_difference_in_changes_between_members_as_percent_of_their_mean_size": 17.1}}}]}